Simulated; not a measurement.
{"title": "GeH₃* → GeH₂* + H*, at the two atoms of one dimer (Ge–GeH₃ and Ge–H) on Ge(001)-2×1, strained by −3.0% in its plane", "sort": "decomposition of an adsorbed fragment", "process": "epitaxy on Ge from the vapour, or its doping, pretreatment or contamination", "equation": "GeH₃* → GeH₂* + H*", "surface": "Ge(001)-2×1, strained by −3.0% in its plane: rows of dimers, eight to a cell. It is clean but for the reacting site. The site is the two atoms of one dimer (Ge and Ge), of which the first bears GeH₃ and the second H. In the equation, * marks a group on the surface.", "series": [{"series": "decomposition of an adsorbed fragment, as the strain changes (reaction: GeH₃* → GeH₂* + H*; crystal: Ge; face: (001)-2×1; cover of the other sites: none; other atom's group: H; at the two atoms of one dimer (Ge–GeH₃ and Ge–H))", "what_changes": "the strain", "here": "strained by −3.0% in its plane"}, {"series": "decomposition of an adsorbed fragment, as the crystal changes (reaction: GeH₃* → GeH₂* + H*; face: (001)-2×1; cover of the other sites: none; site: the two atoms of one dimer; other atom's group: H; strain: strained by −3.0% in its plane)", "what_changes": "the crystal", "here": "Ge, at the two atoms of one dimer (Ge–GeH₃ and Ge–H)"}, {"series": "decomposition of an adsorbed fragment, as the reaction changes (crystal: Ge; face: (001)-2×1; cover of the other sites: none; site: the two atoms of one dimer; other atom's group: H; strain: strained by −3.0% in its plane)", "what_changes": "the reaction", "here": "GeH₃* → GeH₂* + H*, at the two atoms of one dimer (Ge–GeH₃ and Ge–H)"}], "method": {"slab": "The slab has 7 atomic layers, and was built, before its strain, at the bulk's r²SCAN+rVV10 lattice constants. Its lowest two layers are held, as is the underside's ending of H. The top's reconstruction and cover were chosen, and weren't tested against others. For this record DFT relaxed all but the 64 held atoms of the slab's 149 (Ge₁₁₃H₃₆), in a periodic cell of 15.52 by 15.52 Å at 90° (2.41 nm²) that is 25 Å high.", "dft": "Plane-wave PAW DFT in our DFT code, with a cutoff of 510 eV (around which the plane waves fade out), the single k-point (0.25, 0.25), Gaussian smearing of 0.02 eV and a dipole correction. Structures were converged on r²SCAN+rVV10's own forces, to 0.03 eV/Å unless a doubt says otherwise, by our optimiser, in which a learned potential only chooses the next point. Each energy is then a single point with a search for lower electronic states, magnetic ones included. The values in HSE06-D3(BJ), rev-vdW-DF2 and RPBE are such single points on r²SCAN+rVV10's structures, and not those methods' own minima or saddles. RPBE has no dispersion term, so can put a state that dispersion binds, as it does a large adsorbed molecule, far too high.", "search": "Paths were searched with the potential PET-MAD (PET-MAD-S 1.6, learned from r²SCAN without spin), with D3(BJ) added. From 7 choices of reacting atoms it relaxed 297 poses with the bonds half made, tried to climb from 19 of them to saddles, and drove the bonds from 30 other starts, and found 15 paths, repeats included. The choices were of these sorts: the group's H moves to a surface Ge atom that is two bonds from its site, and its Ge atom bonds to a surface Ge atom that is bonded to its site; the group's H moves to a surface Ge atom that is two bonds from its site, and its Ge atom bonds to a surface Ge atom that is two bonds from its site; the group's H moves to a surface Ge atom that is three or more bonds from its site, and its Ge atom bonds to a surface Ge atom that is bonded to its site; the group's H moves to a surface Ge atom that is three or more bonds from its site, and its Ge atom bonds to a surface Ge atom that is two bonds from its site. 4 of the lowest paths were then tried in DFT. A path, or another reaction altogether, may exist.", "zero_point_terms": "They are harmonic, from the vibrations of 13 atoms at and around the reacting bonds, with all the others held. Each is for r²SCAN+rVV10's own states, and needn't suit a method whose value is between others.", "warnings": "The optimiser's points go through the program's interface for dynamics, which can warn of a trajectory's energy whenever the search jumps to an unrelated structure. A real change of electronic state at a given structure shows against its single point, and is then listed as a doubt."}, "known_errors": ["This sort of step missed our check against measurements. Against a barrier that we estimated from the measured lifetime of SiH₃ on Si(001) and an assumed prefactor, with zero-point terms added and the lowest of our mechanisms, r²SCAN+rVV10 was 0.34 eV too low (36% of its size). On the same structures the error was 0.34 eV (37%) in HSE06-D3(BJ), 0.53 eV (56%) in rev-vdW-DF2, 0.40 eV (43%) in RPBE.", "In 94 random steps of this kind, a second search with two to four times the tries found a path more than 0.1 eV lower, or one with no barrier, in 6, where barriers averaged 1.0 eV. Six slower ones hadn't ended, and neither search can find a mechanism that wasn't among its routes.", "On our structures, mostly of non-metals, VASP's single points repeated 133 of r²SCAN+rVV10's barriers to 0.008 eV on average (1% of their mean size), and 159 reaction energies to 0.012 eV (1%). A finer k-mesh moved such values by under 0.01 eV on average (under 1%), and by 0.17 eV at most.", "Energies are electronic ones, extrapolated to no smearing, with no zero-point, thermal or entropy terms and no spin–orbit coupling. They hold for this slab and coverage, and the slab's size wasn't varied for this case."], "doubts": ["Some of these results are doubtful; see the notes after them."], "reacting_bonds": {"where_the_product's_search_began": "the group's H moves to a surface Ge atom that is two bonds from its site, and its Ge atom bonds to a surface Ge atom that is two bonds from its site", "bonds_to_form": ["H149–Ge15", "Ge146–Ge7"], "bonds_to_break": ["Ge146–H149"]}, "outcome": "No path for this step was found, so the barrier is unknown. One search ended thus: “The search hadn't ended after 540 DFT calculations.” The surface after the step is the product that the potential put first, relaxed by DFT. The lowest product found is another.", "values": [{"quantity": "barrier", "definition": "No path was found.", "eV": null}, {"quantity": "reaction energy", "definition": "The energy of the surface after the step less that of the surface before the step. It's negative where the step releases energy.", "eV": {"r²SCAN+rVV10": -0.12, "HSE06-D3(BJ)": 0.01, "rev-vdW-DF2": 0.26, "RPBE": 0.35}, "agreement": "The slab's 3 methods with dispersion disagree on the sign, and span 0.38 eV, or 317% of r²SCAN+rVV10's value. RPBE, without dispersion, has the opposite sign to r²SCAN+rVV10.", "zero_point_term_to_add_eV": {"r²SCAN+rVV10": -0.01}}, {"quantity": "reaction energy to the lowest product found", "definition": "The same equation's energy, to the lowest product of a separate search over sites and conformers, which was built by rule and relaxed by DFT. No path to that product was calculated. This case's series take this value. Its route or site, before it relaxed: the group's Ge atom bridges to a Ge atom of the next dimer along the row, and what it loses takes that dimer's other atom. In it Ge15 is bonded to Ge27, Ge16, Ge31 and Ge146; Ge16 is bonded to H147, Ge28, Ge32 and Ge15; Ge146 is bonded to H149, H148, Ge11 and Ge15; H147 is bonded to Ge16.", "eV": {"r²SCAN+rVV10": -0.5, "HSE06-D3(BJ)": -0.44, "rev-vdW-DF2": -0.32, "RPBE": -0.23}, "agreement": "The slab's 3 methods with dispersion agree on the sign, and span 0.18 eV, or 36% of r²SCAN+rVV10's value. RPBE, without dispersion, has the same sign as r²SCAN+rVV10."}], "states": {"about": "All of these are r²SCAN+rVV10's, unless a key names another method. An atom's number is its place in the cell, and a bonded neighbour is any atom within about 1.3 times the sum of the covalent radii, which at a saddle can be a mere contact. Energies count from the surface before the step, with any arriving gas far away. Stiff vibrations are the harmonic ones above 1300 cm⁻¹, of the atoms around the reacting bonds alone. Bader's charges are left out where their basins were doubtful, and on a slab with covalent bonds between like atoms, where their signs can mislead. Löwdin's are on another scale, and are too positive by the electrons that their orbitals miss, as their mean shows. Atoms' moments are Hirshfeld's. A slab's gap and edges are those of the whole thin slab at its k-points, surface states and underside included, so they aren't the material's own. Those points omit Γ, so they can overstate even the slab's gap, and serve only to compare states. The dipole is the whole cell's, and is positive where its positive end is on top.", "in_order": [{"state": "the surface before the step", "is": "a minimum", "energy_eV": 0.0, "lengths_Å": {"H149–Ge15": 4.41, "Ge146–Ge7": 4.88, "Ge146–H149": 1.53}, "stiff_vibrations_per_cm": [2097, 2126, 2137], "bonded_neighbours_Å": {"Ge7": "Ge19 2.41, Ge23 2.41, Ge8 2.51", "Ge15": "Ge31 2.41, Ge27 2.41, Ge16 2.51", "Ge146": "H148 1.53, H149 1.53, H147 1.53, Ge11 2.41", "H149": "Ge146 1.53"}, "loewdin_charges_e": {"Ge7": 0.21, "Ge15": 0.21, "Ge146": 0.29, "H149": -0.03, "mean of all atoms": 0.03}, "gap_eV": {"r²SCAN+rVV10": 0.8, "HSE06-D3(BJ)": 1.17}, "band_edges_from_the_vacuum_eV": {"r²SCAN+rVV10": {"highest_filled": -4.98, "lowest_empty": -4.19}, "HSE06-D3(BJ)": {"highest_filled": -5.1, "lowest_empty": -3.93}}, "dipole_e_Å": -0.04}, {"state": "the surface after the step", "is": "a minimum", "energy_eV": -0.12, "lengths_Å": {"H149–Ge15": 1.54, "Ge146–Ge7": 2.5, "Ge146–H149": 5.89}, "stiff_vibrations_per_cm": [2046, 2054, 2076], "bonded_neighbours_Å": {"Ge7": "Ge23 2.43, Ge19 2.50, Ge146 2.50, Ge8 2.51", "Ge15": "H149 1.54, Ge27 2.43, Ge31 2.44, Ge16 2.51", "Ge146": "H148 1.54, H147 1.54, Ge11 2.50, Ge7 2.50", "H149": "Ge15 1.54"}, "loewdin_charges_e": {"Ge7": -0.01, "Ge15": 0.1, "Ge146": 0.24, "H149": -0.01, "mean of all atoms": 0.03}, "moments_muB": {"cell": 0.0, "Ge8": 0.52, "Ge16": -0.52}, "gap_eV": {"r²SCAN+rVV10": 0.7, "HSE06-D3(BJ)": 1.03}, "band_edges_from_the_vacuum_eV": {"r²SCAN+rVV10": {"highest_filled": -4.98, "lowest_empty": -4.28}, "HSE06-D3(BJ)": {"highest_filled": -5.09, "lowest_empty": -4.06}}, "dipole_e_Å": 0.02}]}, "structures": {"about": "Positions in Å of the reacting groups and the atoms that hold them, with the vacuum along +z. The slab is periodic in its plane, so two bonded atoms may be printed a cell apart. The minima and saddles are r²SCAN+rVV10's.", "the surface before the step": "Ge7 8.79 3.84 15.15; Ge8 11.16 3.90 15.97; Ge11 8.52 7.76 15.56; Ge15 8.79 11.68 15.15; Ge16 11.16 11.62 15.97; Ge19 7.83 1.80 14.31; Ge23 7.84 5.85 14.22; Ge27 7.84 9.67 14.22; Ge31 7.83 13.72 14.31; Ge146 7.31 7.76 17.65; H147 5.82 7.77 17.32; H148 7.63 6.52 18.47; H149 7.64 9.01 18.47", "the surface after the step": "Ge7 8.36 4.06 15.55; Ge8 10.87 3.94 15.57; Ge11 8.43 7.54 15.57; Ge15 8.38 11.67 15.58; Ge16 10.89 11.62 15.61; Ge19 7.80 1.89 14.44; Ge23 7.94 5.82 13.94; Ge27 7.79 9.63 14.39; Ge31 7.83 -1.83 14.32; Ge146 7.64 5.81 17.19; H147 6.11 5.85 17.23; H148 8.17 5.81 18.63; H149 7.85 11.69 17.02"}, "notes_on_the_results": {"doubts": ["A further relaxation, which began with an unpaired electron on each lone dangling bond, lowered the surface after the step by 0.17 eV in r²SCAN+rVV10, and the values use that form. The way to it wasn't calculated, and any other state with two such bonds may be too high by about as much."]}, "run_times": ["relaxations with the learned potential PET-MAD and D3(BJ) (149 atoms): 45 s on 8 vCPUs (AMD EPYC).", "r²SCAN+rVV10 relaxation in our DFT code, with the learned potential PET-MAD choosing the steps, 7 runs (149 to 151 atoms): 166 to 579 s each on 16 vCPUs (AMD EPYC, AMD EPYC 9755, Intel Xeon, Intel Xeon 6975P-C).", "r²SCAN+rVV10 single point in our DFT code, with a search for lower electronic states, 6 runs (149 atoms): 196 to 902 s each on 16 vCPUs (AMD EPYC, Intel Xeon).", "search for the step's paths with the learned potential PET-MAD and D3(BJ), 2 runs (149 atoms): 2,832 to 5,181 s each on 16 vCPUs (AMD EPYC).", "r²SCAN+rVV10 search for saddles and their ends in our DFT code, with the learned potential PET-MAD choosing the steps, 2 runs (149 atoms): 31,895 to 47,276 s each on 16 vCPUs (Intel Xeon).", "search for the lowest product with the learned potential PET-MAD and D3(BJ) (149 atoms): 447 s on 16 vCPUs (AMD EPYC).", "rev-vdW-DF2 single point in our DFT code, with a search for lower electronic states, 3 runs (149 atoms): 135 to 500 s each on 16 vCPUs (AMD EPYC, Intel Xeon).", "RPBE single point in our DFT code, with a search for lower electronic states, 3 runs (149 atoms): 125 to 411 s each on 16 vCPUs (Intel Xeon).", "HSE06-D3(BJ) single point in our DFT code, with a search for lower electronic states, 3 runs (149 atoms): 36 to 46 s each on one H100.", "r²SCAN+rVV10 force constants by finite differences in our DFT code, 2 runs (149 atoms): 3,648 to 7,598 s each on 16 vCPUs (AMD EPYC, Intel Xeon)."]}